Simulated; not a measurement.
{"film": "amorphous In–Zn oxide (In:Zn = 1:5)", "defect": "two H in an oxygen vacancy", "method": "Plane-wave PAW DFT in VASP 6.6.1, with the potentials In_d, Ga_d_GW, Zn, O and H, at 450 eV, in a periodic amorphous cell of about 72 metal atoms, made self-consistent at the one k-point (¼, ¼, ¼). Each run begins with a rough one in PBEsol, which in a charged cell gives a BRMIX warning, as it starts from neutral atoms. Every run is a single point at a structure that r²SCAN relaxed in our DFT code, in a cell that a learned potential had quenched. A defect's structure is a minimum from a search about one site. It needn't be the lowest there, nor its charge the stable one. The cell has one defect for about 100 O, and a uniform background cancels any charge. Its O are matched to the perfect film's by the least movement, which also names any vacant site, and a distance from the defect is from the nearest of that site and its H. r²SCAN and LAK are meta-GGAs, and HSE06 is a screened hybrid. A quadrupole coupling, as NMR sees it, is C_Q = eQV_zz/h, where V_zz is the largest principal value in size of the electric field gradient at the nucleus, with the atoms at rest and no spin. η is that tensor's asymmetry, from 0 to 1, and near 1 the sign of C_Q means little. Q is 2.85783 for ²H, −25.58 for ¹⁷O, 772 for ¹¹⁵In, 107 for ⁷¹Ga and 122 for ⁶⁷Zn, in mb (Pyykkö, Mol. Phys. 116, 1328, 2018), the last good to 8%. The cores are frozen, so their polarisation is left out. The atoms described are any H, any hydroxyl's O, the nearest metal to any H on metal and, where electrons are trapped, the nearby metal or pair of metals whose spheres gain most s electrons in r²SCAN. Beside an H, those must also match the metals that hold the electrons in our DFT code. If that leaves no O or no metal, the most changed one is added, which is that within 4 Å whose 1s level the defect moves most, up or down. In, Ga and Zn count as bonded to O within 2.65, 2.35 and 2.5 Å, and to H within 2.45, 2.2 and 2.25, and H to O within 1.3.", "film's_making": "The film is modelled by 6 cubic, periodic and stoichiometric cells of 150 atoms, with no surface and no hydrogen of their own. A learned potential cooled each from a melt, at 30 K/ps from 1,900 to 700 K, at no pressure. Most compositions were cooled more slowly, but those like this one then tend to crystallise. 2 more of this film's cells were dropped for beginning to crystallise. r²SCAN relaxed the cells to zero pressure, though a cube keeps a shear stress of about 1 GPa, and aged them: it put a vacancy (neutral, and +2) or a proton at each O, or a hydride beside each metal atom, relaxed, undid that and relaxed again, and kept any form that was over 0.04 eV lower with no O–O or metal–metal bond. A wider search can still find lower ones. A sputtered or ALD film isn't made so, and its structure may differ.", "known_errors": "Against PySCF's r²SCAN with all electrons in 11 small molecules, the gradients at In, Ga and Zn were on average 10 to 12% too small with the usual potentials, and 2 to 4% with semicore ones, which free the next s and p shells. With either they were about 4% too small at O, and 3% too large at H. In four cells of amorphous InGaZnO₄, semicore potentials raised In's by 10%, Ga's by 9% and Zn's by 4%. No value here is corrected for that. In five defects' cells with the usual potentials, a cutoff of 600 eV or four k-points moved an element's in r²SCAN by under 1% on average. No larger cell was tried, and no second code has repeated a film.", "lab_check": "Against seven measured couplings of Zn, Ga and O in crystalline oxides and hydroxides, r²SCAN's median miss was 20%, which misses our bar of 15%, LAK's 20% and HSE06's 18%. r²SCAN's were 20 to 26% too small at three Ga, 43% at the one Zn, and up to 17% too large at three O. With semicore potentials, which we tried afterwards, its median miss was 18%. We found none at In or H, or in a film.", "series": "Quadrupole couplings: pairs of H in oxygen vacancies in amorphous In–Zn oxide (In:Zn = 1:5)", "cell": {"name": "cell 6, site 120", "atoms_with_no_defect": "In12 Zn60 O78", "side_Å": 12.22, "film's_density_g/cm³": 5.92}, "charge": "0", "hydrogen_is": "two H on metals", "metals_about_the_vacant_site_in_the_perfect_film": "Zn4", "atoms_within_4_Å_of_the_defect_or_described_below,_by_their_numbers_in_this_cell,_xyz_in_Å": "the vacant site: 2.18 1.82 0.34; H 149: 0.00 0.00 0.00; H 150: 2.05 2.01 0.60; Zn 65: 0.16 -0.11 1.62; Zn 41: 2.30 1.90 2.24; Zn 42: 0.91 3.18 0.27; Zn 18: -0.92 0.32 -1.37; Zn 38: 4.44 1.98 -0.01; Zn 53: 1.81 2.06 -2.06; O 87: 0.04 2.16 -1.24; O 90: 3.72 1.91 -1.81; Zn 32: -2.37 -1.21 0.35; O 133: 4.28 3.45 1.21; O 101: 1.74 -1.23 1.73; O 106: -1.55 -0.92 2.08; O 107: 1.15 -1.75 -1.88; O 142: -1.77 -1.76 -1.36; O 111: 0.50 1.31 2.98; O 131: -2.86 0.68 -0.25; O 117: 3.88 0.70 2.55; O 77: 1.59 5.10 0.38; O 135: 2.37 3.49 3.35; O 84: 4.91 0.06 -0.17; O 121: -0.78 3.72 1.04; In 4: 3.76 -1.04 1.19; Zn 67: -2.31 2.58 0.26; Zn 19: 3.57 5.18 0.74; Zn 33: 1.40 -3.12 0.96; O 80: 1.67 4.10 -2.43; In 10: -0.31 -3.20 -1.67; O 94: -1.96 0.33 -3.05; Zn 56: -0.82 2.77 2.75; Zn 24: 4.53 0.04 -2.16; Zn 29: -3.05 0.36 2.38; Zn 64: 4.58 3.46 3.22; Zn 26: 1.15 -1.07 -3.65; Zn 40: 4.33 3.73 -2.41", "nuclei": [{"nucleus": "²H of atom 149", "is": "an H on metal", "neighbours_(and_how_many_O_each_metal_has)": "Zn at 1.63 Å (3 O), Zn at 1.68 Å (4 O); nearest O at 2.49 and 2.75 Å", "C_Q_MHz": {"r²SCAN": 0.09, "LAK": 0.092, "HSE06": 0.093}, "η": {"r²SCAN": 0.09, "LAK": 0.08, "HSE06": 0.09}}, {"nucleus": "²H of atom 150", "is": "an H on metal", "neighbours_(and_how_many_O_each_metal_has)": "Zn at 1.66 Å (3 O), Zn at 1.67 Å (3 O); nearest O at 2.73 and 2.73 Å", "C_Q_MHz": {"r²SCAN": 0.049, "LAK": 0.05, "HSE06": 0.051}, "η": {"r²SCAN": 0.87, "LAK": 0.87, "HSE06": 0.88}}, {"nucleus": "¹⁷O of atom 107", "is": "the most changed O within 4 Å", "neighbours_(and_how_many_O_each_metal_has)": "Zn at 1.90 Å (4 O), Zn at 1.95 Å (4 O), In at 2.06 Å (5 O)", "from_the_defect_Å": 2.81, "in_the_perfect_film": "Zn at 1.97 Å (4 O), Zn at 2.04 Å (4 O), Zn at 2.07 Å (4 O), In at 2.13 Å (5 O)", "moved_from_there_Å": 0.34, "in_the_perfect_film_in_r²SCAN": {"C_Q_MHz": 2.27, "η": 0.44}, "C_Q_MHz": {"r²SCAN": 2.27, "LAK": 2.09, "HSE06": 2.41}, "η": {"r²SCAN": 0.77, "LAK": 0.79, "HSE06": 0.78}}, {"nucleus": "⁶⁷Zn of atom 65", "is": "the nearest metal to an H on metal", "neighbours": "O at 1.94, 1.95 and 1.99 Å; H at 1.63 Å; nearest metal Zn at 3.00 Å", "from_the_defect_Å": 1.64, "in_the_perfect_film": "O at 1.99, 2.01, 2.01 and 2.04 Å; nearest metal Zn at 2.83 Å", "moved_from_there_Å": 0.62, "in_the_perfect_film_in_r²SCAN": {"C_Q_MHz": -12.8, "η": 0.65}, "C_Q_MHz": {"r²SCAN": 16.2, "LAK": 16.4, "HSE06": 16.3}, "η": {"r²SCAN": 0.16, "LAK": 0.15, "HSE06": 0.15}}, {"nucleus": "⁶⁷Zn of atom 41", "is": "the nearest metal to an H on metal", "neighbours": "O at 1.94, 2.01 and 2.04 Å; H at 1.66 Å; nearest metal Zn at 2.73 Å", "from_the_defect_Å": 1.66, "in_the_perfect_film": "O at 1.96, 1.98, 2.00 and 2.01 Å; nearest metal Zn at 2.83 Å", "moved_from_there_Å": 0.13, "in_the_perfect_film_in_r²SCAN": {"C_Q_MHz": 14.2, "η": 0.52}, "C_Q_MHz": {"r²SCAN": 9.4, "LAK": 9.7, "HSE06": 9.8}, "η": {"r²SCAN": 0.83, "LAK": 0.82, "HSE06": 0.84}}], "other_atoms_within_4_Å": {"columns": "the atom (and its neighbours), its distance from the defect in Å, C_Q in MHz in the perfect film in r²SCAN, the same here in r²SCAN, LAK and HSE06, and η here in r²SCAN", "rows": ["Zn 42 (3 O and 1 H, was 4 O) 1.67 19.9 23.7 24.3 24.1 0.48", "Zn 18 (4 O and 1 H, was 4 O) 1.68 25.5 29.2 30.1 30.0 0.78", "Zn 38 (4 O) 2.29 18.9 -25.6 -26.1 -26.9 0.93", "Zn 53 (4 O) 2.44 -15.8 26.6 27.1 27.1 0.70", "O 87 (Zn4) 2.49 -2.07 2.87 2.82 2.96 0.71", "O 90 (Zn4) 2.65 -4.28 2.03 2.02 2.03 0.70", "Zn 32 (4 O) 2.68 20.9 26.8 27.2 27.2 0.63", "O 133 (Zn4) 2.73 -2.63 -2.99 -2.91 -3.01 0.60", "O 101 (InZn3) 2.75 -3.05 -2.44 -2.28 -2.61 0.58", "O 106 (InZn3) 2.75 2.52 2.38 2.26 2.48 0.56", "O 142 (InZn3) 2.85 -2.64 2.96 2.78 3.15 0.77", "O 111 (Zn4) 2.93 2.72 2.04 1.98 2.08 0.45", "O 131 (InZn3, was InZn2) 2.95 3.03 3.86 3.70 3.99 0.53", "O 117 (In2Zn2) 2.98 2.83 2.97 2.81 3.07 0.58", "O 77 (InZn3) 3.14 2.08 2.11 2.00 2.21 0.81", "O 135 (Zn4) 3.14 2.95 2.69 2.61 2.79 0.92", "O 84 (In2Zn2) 3.30 -2.54 -2.23 -2.05 -2.47 0.31", "O 121 (InZn3) 3.33 -1.59 1.59 1.51 1.64 0.77", "In 4 (5 O) 3.38 -156 -154 -153 -163 0.87", "Zn 67 (4 O, was 5 O) 3.47 5.5 33.1 33.9 33.3 0.24", "Zn 19 (4 O) 3.52 -24.3 14.1 14.5 14.5 0.94", "Zn 33 (4 O) 3.56 20.7 23.1 23.6 23.6 0.66", "O 80 (Zn4) 3.62 -3.26 1.36 -1.30 1.42 0.95", "In 10 (5 O) 3.62 129 144 143 154 0.38", "O 94 (Zn4) 3.64 0.96 -2.69 -2.56 -2.78 0.33", "Zn 56 (4 O) 3.66 14.7 15.7 16.1 16.1 0.71", "Zn 24 (4 O) 3.87 -23.5 37.4 38.2 37.5 0.21", "Zn 29 (4 O) 3.88 16.4 13.7 13.9 13.9 0.61", "Zn 64 (5 O) 3.92 9.0 9.6 9.9 10.0 0.94", "Zn 26 (4 O) 3.97 -12.3 -14.0 -14.1 -14.4 0.81", "Zn 40 (4 O) 3.98 -19.6 21.9 22.4 22.1 0.73"]}, "run_times": ["r²SCAN ground state, with core levels and field gradients, in VASP, 2 runs (150 to 151 atoms): 397 to 516 s each on 16 vCPUs (AMD EPYC).", "LAK ground state, with core levels and field gradients, in VASP (151 atoms): 623 s on 16 vCPUs (AMD EPYC).", "HSE06 ground state, with core levels and field gradients, in VASP (151 atoms): 1,954 s on 16 vCPUs (AMD EPYC)."]}